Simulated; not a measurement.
{"formula": "HfAuZn2", "space_group": "Cmcm", "property": "optical response and colour of a metal", "method": {"name": "r²SCAN", "program": "dft", "known_error": "In our tests on 21 metals, its reflectance near 633 nm missed the measured one by 4 percentage points in the median, but by 19 to 28 in copper, TiN and AuAl₂, and in an earlier test by 38 in VN."}, "notes": ["The spectrum is that of independent particles, without local fields or spin–orbit coupling. The free electrons' damping isn't calculated, but taken as 0.1 eV. The transitions between bands are smeared by 0.1 eV, and their lifetimes, which would smooth peaks and dips, are left out.", "A reflectance is a flat surface's at normal incidence, and the colour is that of its mirror reflection in daylight. They and ε are means over polarisations. The film is free-standing and has that mean ε, and the sunlight is AM1.5G. The sphere is far smaller than the wavelength, and a value for a range is a mean over photon energy. The dip is the lowest clear local minimum from 390 to 750 nm, and its place is only rough.", "r²SCAN puts the filled d bands of Au too high, so any transitions from them begin too low, in a true metal by some tenths of an eV.", "The lowest plasmon is taken as the first energy at which ε₁ rises through zero with an ε₂ under 2, or under 5 if that zero is sharp. The strongest peak of energy loss can lie far higher. Over 8 eV ε₁ often grazes zero, so the plasmon can be many eV wide, and another zero could have counted. Its energy hasn't been tested against measurement."], "structure": {"cell": {"a": 3.11, "b": 19.979, "c": 4.334}, "sites": [["Hf", "4c", 0, 0.0947, 0.25], ["Au", "4c", 0, 0.3425, 0.25], ["Zn", "4c", 0, 0.4716, 0.25], ["Zn", "4c", 0, 0.7313, 0.25]], "relaxed_in": "r²SCAN", "starting_structure": "a calculated one from the Alexandria database"}, "values": {"unscreened_plasma_energy_of_free_electrons_eV": 4.83, "least_unscreened_plasma_energy_over_polarisations_eV": 3.05, "polarisation_of_plasmon_and_onset": "along a", "lowest_plasmon_eV": 13.79, "interband_onset_eV": null, "reflectance_percent": {"450 nm": 49, "550 nm": 51, "633 nm": 53, "650 nm": 54}, "permittivity_at_633_nm": {"ε1": -1.9, "ε2": 17}, "dip_in_reflectance": {"wavelength_nm": 430, "reflectance_percent": 48}, "interband_ε2": {"0.5 eV": 54, "0.75 eV": 28, "1 eV": 32, "1.25 eV": 31, "1.5 eV": 22, "2 eV": 16, "3 eV": 15, "5 eV": 8.8}, "plasmonic_quality_−ε1/ε2_at_633_nm": 0.11, "colour_CIELAB": {"L*": 77, "a*": 1, "b*": 3, "C*": 3}, "sunlight_absorbed_by_an_opaque_piece_percent": 40, "daylight_through_a_10_nm_film_percent": 28, "width_of_hyperbolic_range_eV": 0.0, "absorption_of_a_small_sphere_in_water_um2_per_um3": {"400 to 700 nm": 16, "700 to 1350 nm": 5.4}, "mean_interband_ε2_from_800_to_2500_nm": 31}, "ground_state": {"method": "r²SCAN", "program": "dft", "energy_above_hull_meV_per_atom": 35, "magnetic_order": "none"}, "notes_on_the_results": {"notes": ["The free electrons' plasma energy is 4.83 eV (6.1 along a, 3.0 along b and 4.8 along c). The plasmon is given for light polarised along a, where the crystal conducts best. That polarisation's ε₁ first rises through zero at 4.33 eV, but with an ε₂ of 5.2 that is too damped to count as a plasmon. The lowest zero that is sharp, or has little loss, is the plasmon at 13.79 eV.", "For light polarised along a, the ε₂ of the transitions between bands is already over 1 at 0.3 eV, the lowest energy that is looked at, so no onset is given. A clear window, in which it stays under 1 just above the plasmon, is looked for only where the plasmon lies under 5 eV.", "At 633 nm, by axis, ε is −7.5 + 19i along a, 2.5 + 18i along b and −0.68 + 14i along c. Depending on the polarisation, it reflects 62% along a, 50% along b and 49% along c, a contrast of 13 points.", "The absorption of a small sphere of it in water has no strong, clear peak between 0.5 and 5 eV, but rises to 52 μm² per μm³ by 5 eV. The sphere's plasmon needs ε₁ near −3.5 and a small ε₂.", "From 1.61 eV to 3.43 eV, ε₁ is negative for one polarisation and positive for another, and that is the widest of several such stretches. But to count as hyperbolic it has to be larger in size than ε₂ in both, and no such range is 0.05 eV wide. Within that stretch it comes nearest at 2.32 eV, where ε is −6.4 + 14i along a, 6.3 + 17i along b and 0.66 + 14i along c."]}, "run_times": {"this_property": ["r²SCAN single point with independent-particle optics (8 atoms, 450 k-points, 225-point k-mesh for the optics, 123 bands, k·p interpolation between the k-points): 1.8 min on 4 vCPUs (Intel Xeon)."]}}